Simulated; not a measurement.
{"formula": "Hf2ZrRu", "space_group": "P4/mmm", "property": "optical response and colour of a metal", "method": {"name": "r²SCAN", "program": "dft", "known_error": "In our tests on 21 metals, its reflectance near 633 nm missed the measured one by 4 percentage points in the median, but by 19 to 28 in copper, TiN and AuAl₂, and in an earlier test by 38 in VN."}, "notes": ["The spectrum is that of independent particles, without local fields or spin–orbit coupling. The free electrons' damping isn't calculated, but taken as 0.1 eV. The transitions between bands are smeared by 0.1 eV, and their lifetimes, which would smooth peaks and dips, are left out.", "A reflectance is a flat surface's at normal incidence, and the colour is that of its mirror reflection in daylight. They and ε are means over polarisations. The film is free-standing and has that mean ε, and the sunlight is AM1.5G. The sphere is far smaller than the wavelength, and a value for a range is a mean over photon energy.", "The lowest plasmon is taken as the first energy at which ε₁ rises through zero with an ε₂ under 2, or under 5 if that zero is sharp. The strongest peak of energy loss can lie far higher. Over 8 eV ε₁ often grazes zero, so the plasmon can be many eV wide, and another zero could have counted. Its energy hasn't been tested against measurement."], "values": {"unscreened_plasma_energy_of_free_electrons_eV": 4.72, "least_unscreened_plasma_energy_over_polarisations_eV": 3.97, "polarisation_of_plasmon_and_onset": "across c", "lowest_plasmon_eV": 13.35, "interband_onset_eV": null, "reflectance_percent": {"450 nm": 51, "550 nm": 53, "633 nm": 55, "650 nm": 55}, "permittivity_at_633_nm": {"ε1": 1.1, "ε2": 23}, "interband_ε2": {"0.5 eV": 52, "0.75 eV": 39, "1 eV": 33, "1.25 eV": 26, "1.5 eV": 24, "2 eV": 22, "3 eV": 16, "5 eV": 12}, "colour_CIELAB": {"L*": 78, "a*": 2, "b*": 2, "C*": 3}, "sunlight_absorbed_by_an_opaque_piece_percent": 42, "daylight_through_a_10_nm_film_percent": 23, "width_of_hyperbolic_range_eV": 0.0, "absorption_of_a_small_sphere_in_water_um2_per_um3": {"400 to 700 nm": 13, "700 to 1350 nm": 5.3}, "mean_interband_ε2_from_800_to_2500_nm": 33}, "structure": {"cell": {"a": 3.249, "c": 7.457}, "sites": [["Hf", "2g", 0, 0, 0.2858], ["Zr", "1c", 0.5, 0.5, 0], ["Ru", "1d", 0.5, 0.5, 0.5]], "relaxed_in": "r²SCAN", "starting_structure": "a calculated one from the Alexandria database"}, "ground_state": {"method": "r²SCAN", "program": "dft", "energy_above_hull_meV_per_atom": 65, "magnetic_order": "none"}, "notes_on_the_results": {"notes": ["The free electrons' plasma energy is 4.72 eV (5.1 across c and 4.0 along c). The plasmon is given for light polarised across c, where the crystal conducts best. That polarisation's ε₁ first rises through zero at 1.36 eV, but with an ε₂ of 22 that is too damped to count as a plasmon. The lowest zero that is sharp, or has little loss, is the plasmon at 13.35 eV.", "For light polarised across c, the ε₂ of the transitions between bands is already over 1 at 0.3 eV, the lowest energy that is looked at, so no onset is given. A clear window, in which it stays under 1 just above the plasmon, is looked for only where the plasmon lies under 5 eV.", "The absorption of a small sphere of it in water has no strong, clear peak between 0.5 and 5 eV, but rises to 46 μm² per μm³ by 5 eV. The sphere's plasmon needs ε₁ near −3.5 and a small ε₂.", "From 3.60 eV to 4.04 eV, ε₁ is negative for one polarisation and positive for another, and that is the widest of several such stretches. But to count as hyperbolic it has to be larger in size than ε₂ in both, and no such range is 0.05 eV wide. Within that stretch it comes nearest at 3.76 eV, where ε is 2.5 + 13i across c and −0.67 + 15i along c."]}, "run_times": {"this_property": ["r²SCAN single point with independent-particle optics (4 atoms, 726 k-points, 363-point k-mesh for the optics, 85 bands, k·p interpolation between the k-points): 42 s on 4 vCPUs (Intel Xeon)."]}}